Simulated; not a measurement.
{"formula": "Ca8Al3", "space_group": "P-1", "property": "phonon-limited electrical resistivity", "method": {"name": "An attempt at harmonic phonons and their coupling to each spin's electrons by linear response in PBEsol, without spin–orbit coupling", "program": "dft", "known_error": "It leaves out magnons and disorder of the spins, and in our tests it gave 0.24 to 0.79 times the measured resistivities of seven magnets that are ordered at 300 K, and Fe's current a polarisation of 21%, against 77% measured in a film (arXiv:2412.20531)."}, "notes": ["It's in PBEsol since we don't run r²SCAN's linear response on magnets."], "caution": "The crystal's structure or ground state is in some doubt; see the notes after the results.", "structure": {"cell": {"a": 9.463, "b": 9.54, "c": 9.608, "alpha": 99.04, "beta": 100.94, "gamma": 119.75}, "sites": [["Ca", "2i", 0.033, 0.702, 0.1494], ["Ca", "2i", 0.0439, 0.7102, 0.7969], ["Ca", "2i", 0.1677, 0.122, 0.3901], ["Ca", "2i", 0.2018, 0.4974, 0.6107], ["Ca", "2i", 0.2742, 0.152, 0.8004], ["Ca", "2i", 0.3793, 0.4006, 0.149], ["Ca", "2i", 0.4206, 0.7687, 0.3937], ["Ca", "2i", 0.4622, 0.0612, 0.1707], ["Al", "1a", 0, 0, 0], ["Al", "1h", 0.5, 0.5, 0.5], ["Al", "2i", 0.1762, 0.8403, 0.5262], ["Al", "2i", 0.3267, 0.6623, 0.9998]], "relaxed_in": "r²SCAN", "starting_structure": "a calculated one from the Materials Project"}, "values": {"resistivity_300K_microohm_cm": null}, "ground_state": {"method": "r²SCAN", "program": "dft", "energy_above_hull_meV_per_atom": 0, "magnetic_order": "ferromagnetic", "kind_of_order_is_decided_in_this_method": false}, "notes_on_the_results": {"notes": ["No value is given. PBEsol loses its moments, so the response would be of another state than the ground state's. Either state may be the real one.", "The remaining notes are on the crystal's structure and ground state.", "The magnetic order is undecided, since a rougher run with opposed spins, which are slight within the atomic spheres, ended near or below parallel spins and wasn't followed up. DFT often gives a metal weak moments that the real one lacks, so this one's may not be real."]}, "run_times": {"this_property": ["PBEsol single point, 3 runs (22 atoms): from 12 s (3×3×3 k-mesh, spin-polarised) to 62 s (180 k-points, spin-polarised) on 16 vCPUs (AMD EPYC), summing to 1.7 min.", "PBEsol relaxation (22 atoms, 4×4×4 k-mesh, 4 steps): 24 s on 16 vCPUs (AMD EPYC).", "Together these used 34 vCPU-minutes."]}}